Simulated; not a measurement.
{"formula": "Sr3CdIrO6", "space_group": "R-3c", "property": "refractive index and optical absorption", "method": {"name": "r²SCAN by independent particles, moved to HSE06's gap, without excitons, local fields, phonons or spin–orbit coupling", "program": "The DFT code (and the DFT code for the ground state's spin–orbit coupling)", "known_error": "We have no test on magnets, and in our tests on 54 other crystals with direct gaps over 1.2 eV, it missed the refractive index measured below the gap by 3% on average."}, "notes": ["Spin–orbit coupling, which is left out, may change the gap and this spectrum.", "The onsets share the error of HSE06's gap. In our one test on a magnet of a 4d or 5d metal HSE06's gap was about 2 eV wider than the measured one, and in 44 magnetic insulators of 3d metals it missed by 0.7 eV on average.", "Coordinates of k are in the reciprocal axes of the conventional cell.", "The remaining notes are on the crystal's structure and ground state.", "The ground state's two gaps alone don't show whether spin–orbit coupling has inverted the bands.", "The magnetic orders were compared without spin–orbit coupling, which is strong on Ir, and can change which is lowest.", "r²SCAN can choose the wrong magnetic order, or give one to a crystal that really has none."], "caution": "Some of these results are doubtful; see the notes after them.", "structure": {"cell": {"a": 9.629, "c": 11.688}, "sites": [["Sr", "18e", 0.3625, 0, 0.25], ["Cd", "6a", 0, 0, 0.25], ["Ir", "6b", 0, 0, 0], ["O", "36f", 0.0215, 0.1776, 0.3946]], "relaxed_in": "r²SCAN", "starting_structure": "a calculated one from the Materials Project"}, "values": {"refractive_index_at_long_wavelengths": 2.45, "electronic_permittivity": 6.08, "refractive_index_at_589_nm": 1.04, "refractive_index_at_589_nm_by_polarisation": {"across c": 1.43, "along c": 0.25}, "birefringence_at_long_wavelengths": 0.565, "birefringence_at_589_nm": 1.331, "abbe_number": null, "onset_of_direct_absorption_at_1_per_μm_eV": 1.45, "onset_above_band_gap_eV": 0.17, "onset_of_direct_absorption_at_10_per_μm_eV": 1.48, "direct_absorption_at_589_nm_per_μm": 10, "efficiency_of_an_ideal_solar_cell_0.5_μm_thick_by_direct_absorption_percent": 20.0}, "ground_state": {"method": "r²SCAN", "program": "The DFT code, and the DFT code for spin–orbit coupling, in r²SCAN's locally collinear form", "energy_above_hull_meV_per_atom": 0, "magnetic_order": "ferromagnetic", "kind_of_order_is_decided_in_this_method": false}, "notes_on_the_results": {"notes": ["Every transition is moved up by 1.21 eV, which makes the least direct gap 1.45 eV, as in HSE06. The band gap in HSE06 is 1.28 eV, and without phonons nothing is absorbed between the two.", "The transition across r²SCAN's least direct gap, at a point near k = (0, 0.54, 0.66), is weak: its Kane energy 2|p|²/m is 0.02 eV, as a mean over polarisations (0.02 across c and 0.00 along c). No transition at that point up to 3.0 eV higher has a mean Kane energy of 1 eV. But absorption is strong just above that gap, so the transition across the least direct gap doesn't describe the edge.", "Up to 8 eV, the mean ε₂, smoothed, has peaks of 10 at 1.7 eV, 1.5 at 3.7 eV and 1.9 at 4.9 eV.", "Light of 589 nm lies above the direct gap, so the index there is the real part of a complex one, which we haven't tested and which can change fast with the wavelength. The mean index rises by 0.4244 from 656 to 486 nm, for an Abbe number of 0.1, which doesn't count, since the crystal absorbs at or near those wavelengths.", "The mean indices, the absorption, its onsets and the efficiency are from n and k averaged over the three principal polarisations, whose permittivities are the eigenvalues of the complex tensor. The electronic permittivity is the mean of those eigenvalues in the static limit, and so needn't be the mean index squared. At 589 nm the three polarisations have indices of 0.26, 1.26 and 1.59, and coefficients 4πk/λ of 28, 2.3 and 0.60 per μm. The calculated state has less symmetry than the space group, so the principal polarisations aren't those that the space group singles out, and this spectrum is that of one domain. A figure across c is from ε averaged over that plane. Where the polarisations differ much, a real film or powder can be far from their mean, depending on its grains' size and orientation. For the first polarisation, ε₁ is negative, and a flat face would reflect 69% of the light, so the coefficient says how fast light dies away inside the crystal, and not how much of a beam is absorbed. Strong transitions at lower photon energies push at least one polarisation's ε₁ near or below zero there. Local fields and those transitions' lifetimes would move and weaken that resonance, so the values at this wavelength are only rough.", "Sunlight (AM1.5G) offers 36.4 mA/cm² above the band gap of 1.28 eV, of which a film 500 nm thick on a mirror, with no reflection at its front, absorbs 22.4 by direct transitions. With only the radiative loss of a perfect absorber with that gap, a film's efficiency would be 20.0%. That is as uncertain as the absorption near the edge.", "The shift exceeds the gap that it corrects, so the strength of the absorption near the edge is uncertain. Where that absorption is strong, the index is uncertain too, even at long wavelengths. In a magnet one shift for all transitions is crude, and those within an ion's own shell, which colour many such crystals, are missing. Its magnetic order, with its orbitals, has less symmetry than the given structure, and so adds to any difference between polarisations. Domains, or warmth, would average that part out. If p, d or f levels of Ir form a band edge, spin–orbit coupling mixes them, which can brighten a weak or forbidden transition, though not one that parity forbids.", "The order of its orbitals, or a slight distortion, splits polarisations that the given structure makes alike, so the spread of the onsets is unsure, and the birefringence may owe something to that order.", "HSE06 can hold up moments and open a false gap in a compound of a 4d or 5d metal that is really a metal, as many ruthenates and molybdates are.", "The remaining notes are on the crystal's structure and ground state.", "The magnetic order is undecided, since the lowest states are too close to rank with confidence.", "A distortion to a lower symmetry strains the crystal by up to 0.9% and shifts atoms by up to 0.04 Å, which is averaged out in the structure that is given.", "Without a U, the gap in r²SCAN of a compound with moments on an open d shell can be several times too narrow.", "Spin–orbit coupling takes the ground state's largest spin moment from 0.46 to 0.07 μB.", "The two runs' gaps are 0.37 eV with the coupling and 0.09 eV without it. The gap with the coupling is given as it stands, so its difference from the ground state's own gap includes the change of PAW data. With the coupling, single spins ended up to 17° from their starting order and axis, so its changes include that. The spins' common axis was held where it started, and another may be lower in energy.", "With spin–orbit coupling, Ir's spin density can point many ways within each atom, and r²SCAN has no unique form for that. The run with it takes the locally collinear form, which follows the spin's direction at each point. The gap and Ir's spin can depend strongly on that choice, and on the code. The projected form, which is the DFT code's default and takes only the spin along one axis, tends to give narrower gaps, and the multicollinear form wider ones. None is known to be the most accurate."]}, "run_times": {"this_property": ["HSE06 single point with band energies (22 atoms, 3×3×3 k-mesh, bands at 9 k-points, spin-polarised): 1.9 min on 16 vCPUs (AMD EPYC).", "r²SCAN single point with independent-particle optics, 2 runs (22 atoms, 288 k-points, spin-polarised): 3.1 min (1 k-point for the optics, 66 empty bands) and 39 min (107 empty bands) on 16 vCPUs.", "Together these used 12 vCPU-hours."]}}